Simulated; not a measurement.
{"formula": "VO(PO4)", "space_group": "P4/n", "property": "point defect", "of": {"defect": "Nb on V's site"}, "method": {"name": "r²SCAN+rVV10 supercell at one k-point, searched from several starting structures in PBEsol, relaxed in VASP, given its energies by single points in our DFT code, corrected for its size, and set against HSE06's band edges", "program": "VASP 6.6.1 for the supercells' structures, with our DFT code for their energies, our DFT code for the band edges and the permittivity, and pydefect 0.10.1 for the correction", "known_error": "Twenty-nine levels of Ti to Cu, nearly all in tetrahedral semiconductors, were 0.2 eV from measured ones on average, but both in gaps of over 3.5 eV were 0.8 too high; formation energies were 0.5 eV off for Schottky and Frenkel pairs, nearly all in halides, and a like calculation of neutral oxygen vacancies was 0.8 eV off; those tests had no 4d or 5d guest. All those tests but the oxygen vacancies' had VASP's energies for the supercells, and not our DFT code's. The cells weren't relaxed again in our DFT code, which would usually change the energies only slightly."}, "notes": ["Charges from +4 to −2 were calculated, in a supercell of 84 atoms whose images lie 9.7 Å apart. There, at one mean-value k-point, away from Γ, VASP relaxed 22 defect structures with PBEsol, and then, with r²SCAN+rVV10, the best at each charge that the defect held. A relaxation stops, often at its first step in the second functional, once it is predicted to gain under 4 meV more in the first or 8 meV in the second, and that gain is counted. One that runs out of steps may have up to 50 meV left. The size correction (after Kumagai and Oba) uses a static permittivity of 3.8 to 18.3 by axis.", "Where Nb has a partly filled d or f shell, its levels are less sure, since r²SCAN misplaces such a shell.", "O₂ is taken as no richer than at 1000 K and 1 bar, and all else is at 0 K.", "An electron that might trap itself beside it wasn't sought. Only the nearest neighbours are listed, so longer bonds may be left out. In such a compound of V, HSE06's gap may be too wide as well as too narrow, and the levels' depths err with it. The edges' error also passes into the formation energies of charged states, and of those with a shallow or localised carrier.", "The remaining notes are on the crystal's structure and ground state.", "The gap in r²SCAN+rVV10 is typically 20 to 30% too narrow, by our tests."], "caution": "Some of these results are doubtful; see the notes after them.", "values": {"host_band_gap_eV": 3.1, "stable_charges": null, "transition_levels": [{"charges": "+3/+2", "above_valence_band_eV": null, "below_conduction_band_eV": null}, {"charges": "+2/0", "above_valence_band_eV": null, "below_conduction_band_eV": null}], "formation_energy_with_fermi_level_at_valence_band_top_eV": {"+3": null, "+2": null, "0": 0.62}, "formation_energy_with_fermi_level_in_mid_gap_eV": 0.62, "growth_for_these_energies": {"favours_the_defect": "most", "chemical_potentials_from_elements_at_0_K_eV": {"Nb": -7.94, "V": -6.02}, "in_equilibrium_with": ["solid NbO(PO₄) from the Materials Project"]}, "unpaired_electrons": {"+3": null, "+2": 0, "0": 0}}, "structure": {"origin_choice": 2, "cell": {"a": 6.16, "c": 4.156}, "sites": [["V", "2c", 0.25, 0.25, 0.1235], ["P", "2a", 0.25, 0.75, 0], ["O", "2c", 0.25, 0.25, 0.7458], ["O", "8g", 0.0486, 0.7272, 0.7845]], "relaxed_in": "r²SCAN+rVV10", "starting_structure": "a calculated one from the Materials Project"}, "ground_state": {"method": "r²SCAN+rVV10", "program": "our DFT code", "energy_above_hull_meV_per_atom": 21, "magnetic_order": "none"}, "notes_on_the_results": {"notes": ["Aligned by the mean electrostatic potential, HSE06's valence-band top lies 0.73 eV below r²SCAN+rVV10's, and its conduction-band bottom 0.56 eV above r²SCAN+rVV10's, whose gap is 1.81 eV with the supercell's settings. Unless it is said below, a deep level stays put while those edges move, so its depth changes by that edge's shift.", "The formation energies and levels are from single points in our DFT code with r²SCAN+rVV10, at the same k-point, on the structures that VASP relaxed: the perfect cell's and the defect's at charges of +3, +2, +1 and 0, and also as the trapped hole distorts it. The elements' energies are our DFT code's too, as the chemical potentials are. The structures, the spins, the orbitals that decide which states count and the relaxation that follows a capture are VASP's. So are r²SCAN's own gap and band edges above.", "At a charge of 0, it has 5 O at 1.76 to 2.00 Å, where V had 5 O at 1.57 to 1.88 Å. At a charge of +3, with one unpaired electron and 86% of the atoms' spin on two O, it has 4 O at 1.81 to 1.95 Å, where V had 5 O at 1.57 to 1.88 Å (of which 2 O are now 2.27 Å away), and lies 1.0 Å off the site, and one O atom has moved 1.0 Å off its site, and two O have formed a bond of 1.37 Å.", "The closed shell at a charge of +2 came out unstable beside a stable open one, from whose structure it wasn't started. So a lower form or spin of it may have been missed, and its energy and levels aren't settled.", "These numbers aren't settled, and are only for information. With the Fermi level at the valence-band top, the formation energy came out at 0.54 eV at a charge of +2.", "With the Fermi level at the valence-band top, the formation energy is 0.52 eV at a charge of +1. By these runs that charge is never stable.", "At one or more charges, the potentials at the distant atoms, on which the correction for the supercell's size is aligned, disagree among themselves. So that correction is unusually uncertain there, and the values that it's likeliest to spoil aren't given.", "With two or more holes, this defect may have a lower structure than the search found, since the atoms around it can then bond or move in more ways than were tried. So the values that this is likeliest to change aren't given, and the others are for the structures that were found.", "The remaining notes are on the crystal's structure and ground state.", "The crystal lies 21 meV per atom above another structure of this formula, one from the Materials Project in space group P4/n too but with its atoms arranged differently."]}, "run_times": {"this_property": ["Our DFT code, r²SCAN single point, 2 runs (14 atoms): 7 s (54 k-points) and 11 s (216 k-points) on 4 vCPUs (AMD EPYC).", "Our DFT code, r²SCAN single point with band energies, 3 runs (14 atoms): from 6 s (54 k-points, bands at 6 k-points) to 12 s (54 k-points, bands at 67 k-points) on 4 vCPUs (AMD EPYC), summing to 28 s.", "Our DFT code, HSE06 single point with band energies (14 atoms, 54 k-points, bands at 1 k-point): 34 s on 16 vCPUs (AMD EPYC).", "Our DFT code, r²SCAN DFPT Γ-point phonons, permittivity and Born charges with their ground state (14 atoms, 90 k-points, further k-points of its own for the field's response): 34 s on 16 vCPUs (AMD EPYC).", "pydefect, finite-size charge corrections, 29 runs: 2 to 6 s each on 4 vCPUs, summing to 75 s.", "Our DFT code, r²SCAN+rVV10 single point, 6 runs (84 atoms, 1 k-point): from 37 s to 2.9 min (spin-polarised, charged cell) on 4 vCPUs (Intel Xeon), summing to 8.0 min.", "Our DFT code, r²SCAN+rVV10 single point with band energies, 2 runs (14 atoms, 128 k-points): 11 s (bands at 4 k-points) and 16 s (bands at 16 k-points) on 4 vCPUs (Intel Xeon).", "Its runs, timed or not, include those on the perfect crystal, and any on an element, but not those behind its hull of competing phases."]}}